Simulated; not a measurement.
{"formula": "LiYAuAl", "space_group": "F-43m", "property": "spin–orbit splittings at the band edges", "method": {"name": "r²SCAN with spin–orbit coupling", "program": "dft", "known_error": "In our tests on 11 semiconductors with no atom heavier than tellurium, r²SCAN's split-off energies were typically 5% under the measured ones (in Carrier and Wei, arXiv:cond-mat/0403409), while its gaps are usually too narrow, and its spin splittings have had only one test against measurement (Sakano et al., arXiv:1205.3005)."}, "notes": ["The bands, and so the gap, were made self-consistent with spin–orbit coupling, with no atom moved.", "Coordinates of k are in the reciprocal axes of the conventional cell.", "The remaining notes are on the crystal's structure and ground state.", "In an intermetallic compound, boride, carbide or silicide of a transition metal, the gap in r²SCAN can be too wide as well as too narrow."], "values": {"r²SCAN_gap_without_the_coupling_eV": 0.32, "r²SCAN_gap_with_the_coupling_eV": 0.36, "valence_top_at": "near k = (0.3, 0.3, 0)", "conduction_bottom_at": "X", "valence_spin_splitting_meV": 35, "conduction_spin_splitting_meV": 0, "conduction_spin_splitting_coefficient_α_eV_Å": 0.06}, "structure": {"cell": {"a": 6.663}, "sites": [["Li", "4a", 0, 0, 0], ["Y", "4c", 0.25, 0.25, 0.25], ["Au", "4b", 0.5, 0.5, 0.5], ["Al", "4d", 0.75, 0.75, 0.75]], "relaxed_in": "r²SCAN", "starting_structure": "a calculated one from the Open Quantum Materials Database"}, "ground_state": {"method": "r²SCAN", "program": "dft", "energy_above_hull_meV_per_atom": 0, "magnetic_order": "none"}, "notes_on_the_results": {"notes": ["Without the coupling, neither edge is a threefold level that lies clear of the other bands, so no split-off energy is given.", "Spins at the valence edge: the band's two branches lie 35 meV apart. The edge is a valley away from the k-points at which time reversal makes them meet, so it has no linear coefficient.", "Spins at the conduction edge: the band's two branches lie within 1 meV of each other. Near X they part by 2αk, with a linear coefficient α of 0.06 eV Å across [1 0 0] and next to nothing along it. The spins turn the opposite way to k as k goes round the point, in Dresselhaus's pattern. Their component along any one axis makes up at most 50% of their squared length, with each direction of k weighted by its splitting squared. The points that are equivalent to it, or nearly, have other axes, and over them all the share is 33%. Rashba's pattern makes up 0% of the spins' squared length, with the same weights."]}, "run_times": {"this_property": ["r²SCAN+SOC single point with band energies (4 atoms, 6×6×6 k-mesh, with a search for the band edges over many further k-points): 16 s on 4 vCPUs (Intel Xeon)."]}}